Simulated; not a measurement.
{"formula": "PdPt14Cu", "space_group": "Amm2", "property": "plasma frequency and Fermi velocity", "method": {"name": "r²SCAN", "program": "The DFT code and BoltzTraP2 26.3.1", "known_error": "In our tests on 28 metals, its plasma frequencies missed the measured ones by 13% in the median and were mostly too high, most of all in the magnets Fe and FeSn, at 1.7 and 2.6 times the measured."}, "notes": ["The sums over the Fermi surface are at 300 K, without spin–orbit coupling. The plasma frequency is Drude's, unscreened. All electrons are taken to have one mean free path λ, which isn't calculated. Correlations that make electrons heavier are left out."], "caution": "Some of these results are doubtful; see the notes after them.", "structure": {"cell": {"a": 9.224, "b": 5.492, "c": 9.538}, "sites": [["Pd", "2a", 0, 0, 0], ["Pt", "2b", 0.5, 0, 0.1738], ["Pt", "2b", 0.5, 0, 0.6731], ["Pt", "4c", 0.2434, 0, 0.3391], ["Pt", "4c", 0.2488, 0, 0.8378], ["Pt", "4d", 0, 0.2488, 0.75], ["Pt", "4e", 0.5, 0.2495, 0.4238], ["Pt", "8f", 0.2453, 0.2485, 0.5874], ["Cu", "2a", 0, 0, 0.5012]], "relaxed_in": "r²SCAN", "starting_structure": "a calculated one from the Alexandria database"}, "values": {"plasma_frequency_eV": 5.07, "rms_fermi_velocity_1e5_m_per_s": 3.14, "resistivity_times_mean_free_path_1e-16_ohm_m2": 6.85, "lowest_plasma_frequency_eV": 3.51, "highest_plasma_frequency_eV": 5.71, "resistivity_times_mean_free_path_along_best_axis_1e-16_ohm_m2": 5.71, "resistivity_times_mean_free_path_along_worst_axis_1e-16_ohm_m2": 11.2}, "ground_state": {"method": "r²SCAN", "program": "dft", "energy_above_hull_meV_per_atom": 40, "magnetic_order": "none"}, "notes_on_the_results": {"notes": ["The plasma frequency is 5.71 eV along b, 5.67 along c and 3.51 along a, with a root mean square of 5.07. On their own k-mesh, these sums have 1.50 states per eV and atom at the Fermi level.", "The resistivity times λ is 5.71 × 10⁻¹⁶ Ω m² along b, 5.77 along c and 11.2 along a, with a harmonic mean of 6.85.", "A check of the slopes at some points suggests that the interpolation makes the plasma frequency about 4% too low."]}, "run_times": {"this_property": ["r²SCAN single point with band energies, 59 runs (16 atoms, 180 k-points): from 40 s (bands at 65 k-points) to 6.6 min (bands at 546 k-points) on 16 vCPUs, summing to 2.3 h.", "BoltzTraP2, band interpolation and Boltzmann transport, 5 runs (16 atoms, 27 bands): from 7 s (65 irreducible k-points) to 79 s (2,778 irreducible k-points) on 4 vCPUs (AMD EPYC), summing to 2.2 min.", "BoltzTraP2, band interpolation and Boltzmann transport, 2 runs (16 atoms, 27 bands): 3.3 min (7,515 irreducible k-points) and 18 min (15,834 irreducible k-points) on 32 vCPUs (AMD EPYC).", "Together these used 49 vCPU-hours."]}}